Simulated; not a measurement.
{"title": "Al(CH₃)₃(g) → Al(CH₃)₂* + CH₃*, at two bonded surface atoms (bare Si and bare Si) on otherwise H-covered Si(110)", "sort": "dissociative adsorption", "process": "epitaxy on Si from the vapour, or its doping, pretreatment or contamination", "equation": "Al(CH₃)₃(g) → Al(CH₃)₂* + CH₃*", "surface": "H-covered Si(110): unreconstructed. Each dangling bond bears H, except at the reacting site. The site is two bonded surface atoms (Si and Si), which are bare. What it costs to uncover a site isn't counted. In the equation, * marks a group on the surface.", "molecules": ["trimethylaluminium"], "series": [{"series": "dissociative adsorption, as the reaction changes (crystal: Si; face: (110); cover of the other sites: H; at two bonded surface atoms (bare Si and bare Si))", "what_changes": "the reaction", "here": "Al(CH₃)₃(g) → Al(CH₃)₂* + CH₃*"}, {"series": "dissociative adsorption, as the face changes (reaction: Al(CH₃)₃(g) → Al(CH₃)₂* + CH₃*; crystal: Si; cover of the other sites: H)", "what_changes": "the face", "here": "(110), at two bonded surface atoms (bare Si and bare Si)"}, {"series": "dissociative adsorption, as the crystal changes (reaction: Al(CH₃)₃(g) → Al(CH₃)₂* + CH₃*; face: (110); cover of the other sites: H; site: two bonded surface atoms)", "what_changes": "the crystal", "here": "Si, at two bonded surface atoms (bare Si and bare Si)"}], "method": {"slab": "The slab has 5 atomic layers, and was built at the bulk's r²SCAN+rVV10 lattice constants. Its lowest layer is held, as is the underside's ending of H. The top's reconstruction and cover were chosen, and weren't tested against others. For this record DFT relaxed all but the 24 held atoms of the slab's 82 (Si₆₀H₂₂), in a periodic cell of 11.53 by 10.87 Å at 90° (1.25 nm²) that is 25 Å high.", "dft": "Plane-wave PAW DFT in our DFT code, with a cutoff of 510 eV (around which the plane waves fade out), a 2×2 mesh of k-points shifted from Γ by 0.5 and 0.5 of a step, Gaussian smearing of 0.02 eV and a dipole correction. Each gas is one molecule in a box, at the same cutoff. Structures were converged on r²SCAN+rVV10's own forces, to 0.03 eV/Å unless a doubt says otherwise, by our optimiser, in which a learned potential only chooses the next point. Each energy is then a single point with a search for lower electronic states, magnetic ones included. The values in HSE06-D3(BJ), rev-vdW-DF2 and RPBE are such single points on r²SCAN+rVV10's structures, and not those methods' own minima or saddles. RPBE has no dispersion term, so can put a state that dispersion binds, as it does a large adsorbed molecule, far too high.", "search": "Paths were searched with the potential PET-MAD (PET-MAD-S 1.6, learned from r²SCAN without spin), with D3(BJ) added. From 2 choices of reacting atoms it relaxed 112 poses with the bonds half made, tried to climb from 16 of them to saddles, and drove the bonds from 10 other starts, and found 7 paths, repeats included. 3 of the lowest paths were then tried in DFT. The record gives one that runs downhill from the gas if there is one, and otherwise the lowest, preferring those without side reactions. Each saddle has a negative curvature in DFT, and was followed down on both sides. A lower path, or another reaction altogether, may exist. Any barrier between the gas and the path's start wasn't searched for in DFT.", "clusters": "A value “on a cluster” is the slab's in HSE06-D3(BJ), plus the named method's less HSE06-D3(BJ)'s on C3H21AlSi6, which is cut from each structure around the reacting atoms, with H on its 10 cut bonds. A gas is its own cluster. Those runs are our DFT code's, all-electron and scalar-relativistic, with the functionals in x2c-TZVPPall with added diffuse functions, and with no counterpoise correction. CCSD(T) is on restricted Hartree–Fock orbitals, with a frozen core and frozen natural orbitals, in x2c-TZVPPall, and MP2 adds the step to x2c-QZVPPall with diffuse functions, without extrapolating. Whatever the cluster leaves out, such as most of a molecule's binding by dispersion, stays the hybrid's. As a test of the cut, the change from r²SCAN+rVV10 to HSE06-D3(BJ) in the reaction energy differs by 0.02 eV between cluster and slab, or 1% of that value.", "zero_point_terms": "They are harmonic, from the vibrations of 13 atoms at and around the reacting bonds, with all the others held. Each is for r²SCAN+rVV10's own states, and needn't suit a method whose value is between others. None is given for a value whose free molecule isn't wholly among those atoms. ", "warnings": "The optimiser's points go through the program's interface for dynamics, which can warn of a trajectory's energy whenever the search jumps to an unrelated structure. A real change of electronic state at a given structure shows against its single point, and is then listed as a doubt."}, "known_errors": ["This sort of step missed our check against measurements. Against 3 measured activation energies of hydrides' and HCl's sticking on Si(001) and Ge(001), with zero-point terms added and the lowest of our mechanisms for each, r²SCAN+rVV10 was off by 0.33 eV on average (98% of their mean size), and too low in each. On the same structures the error was 0.26 eV (77%) in HSE06-D3(BJ), 0.21 eV (62%) in rev-vdW-DF2, 0.19 eV (57%) in RPBE. An apparent activation energy of sticking is only a rough measure of the saddle's energy from the gas.", "In 94 random steps of this kind, a second search with two to four times the tries found a path more than 0.1 eV lower, or one with no barrier, in 6, where barriers averaged 1.0 eV. Six slower ones hadn't ended, and neither search can find a mechanism that wasn't among its routes.", "On our structures, mostly of non-metals, VASP's single points repeated 133 of r²SCAN+rVV10's barriers to 0.008 eV on average (1% of their mean size), and 159 reaction energies to 0.012 eV (1%). A finer k-mesh moved such values by under 0.01 eV on average (under 1%), and by 0.17 eV at most.", "Energies are electronic ones, extrapolated to no smearing, with no zero-point, thermal or entropy terms and no spin–orbit coupling. They hold for this slab and coverage, and the slab's size wasn't varied for this case."], "doubts": ["Some of these results are doubtful; see the notes after them."], "reacting_bonds": {"site_and_mechanism": "Al(CH₃)₂ goes to a surface Si atom and CH₃ to the other", "bonds_to_form": ["Al83–Si2", "C84–Si5"], "bonds_to_break": ["Al83–C84"]}, "outcome": "One saddle was found on the path.", "values": [{"quantity": "barrier", "definition": "The energy of the saddle less that of the path's start.", "eV": {"r²SCAN+rVV10": 0.02, "CCSD(T) on a cluster": 0.02, "HSE06-D3(BJ)": 0.0, "rev-vdW-DF2": 0.02, "RPBE": 0.05, "ωB97M-V on a cluster": 0.0}, "agreement": "The slab's 3 methods with dispersion span 0.02 eV.", "zero_point_term_to_add_eV": {"r²SCAN+rVV10": -0.01}}, {"quantity": "saddle's energy from the gas", "definition": "The energy of the saddle less that of the reactants apart. It's negative where the saddle lies below the gas's level.", "eV": {"r²SCAN+rVV10": -0.8, "CCSD(T) on a cluster": -0.77, "HSE06-D3(BJ)": -0.9, "rev-vdW-DF2": -0.73, "RPBE": 0.02, "ωB97M-V on a cluster": -0.83}, "agreement": "The slab's 3 methods with dispersion agree on the sign, and span 0.17 eV, or 21% of r²SCAN+rVV10's value."}, {"quantity": "reverse barrier", "definition": "The energy of the saddle less that of the path's end.", "eV": {"r²SCAN+rVV10": 1.87, "CCSD(T) on a cluster": 1.95, "HSE06-D3(BJ)": 1.91, "rev-vdW-DF2": 1.72, "RPBE": 1.64, "ωB97M-V on a cluster": 1.85}, "agreement": "The slab's 3 methods with dispersion span 0.19 eV, or 10% of r²SCAN+rVV10's value.", "zero_point_term_to_add_eV": {"r²SCAN+rVV10": -0.09}}, {"quantity": "adsorption energy", "definition": "The energy of the path's start less that of the reactants apart. It's negative where the gas binds, before it reacts. Only places near the reacting sites were searched.", "eV": {"r²SCAN+rVV10": -0.81, "CCSD(T) on a cluster": -0.79, "HSE06-D3(BJ)": -0.9, "rev-vdW-DF2": -0.75, "RPBE": -0.03, "ωB97M-V on a cluster": -0.83}, "agreement": "The slab's 3 methods with dispersion agree on the sign, and span 0.15 eV, or 19% of r²SCAN+rVV10's value."}, {"quantity": "reaction energy", "definition": "The energy of the path's end less that of the reactants apart. It's negative where the step releases energy. The product is the minimum in which this path ends, and may not be the lowest.", "eV": {"r²SCAN+rVV10": -2.67, "CCSD(T) on a cluster": -2.72, "HSE06-D3(BJ)": -2.81, "rev-vdW-DF2": -2.45, "RPBE": -1.62, "ωB97M-V on a cluster": -2.68}, "agreement": "The slab's 3 methods with dispersion agree on the sign, and span 0.36 eV, or 13% of r²SCAN+rVV10's value. RPBE, without dispersion, has the same sign as r²SCAN+rVV10."}], "notes": ["No rate is given, since the barrier or the vibrations that were calculated don't support one."], "states": {"about": "All of these are r²SCAN+rVV10's, unless a key names another method. An atom's number is its place in the cell, and a bonded neighbour is any atom within about 1.3 times the sum of the covalent radii, which at a saddle can be a mere contact. Energies count from the surface before the step, with any arriving gas far away. An imaginary wavenumber is from DFT's curvature along a direction that the optimiser's model gave, so its size is a lower limit. Stiff vibrations are the harmonic ones above 1300 cm⁻¹, of the atoms around the reacting bonds alone. Bader's charges are left out where their basins were doubtful, and on a slab with covalent bonds between like atoms, where their signs can mislead. Löwdin's are on another scale, and are too positive by the electrons that their orbitals miss, as their mean shows. A slab's gap and edges are those of the whole thin slab at its k-points, surface states and underside included, so they aren't the material's own. Those points omit Γ, so they can overstate even the slab's gap, and serve only to compare states. Where a molecule has no bound empty level, its LUMO is a state of its box. The dipole is the whole cell's, and is positive where its positive end is on top.", "in_order": [{"state": "the surface before the step", "is": "a minimum", "bonded_neighbours_Å": {"Si2": "Si5 2.28, Si4 2.37, Si14 2.41", "Si5": "Si2 2.28, Si17 2.32, Si3 2.34"}, "loewdin_charges_e": {"Si2": -0.14, "Si5": 0.22, "mean of all atoms": 0.04}, "gap_eV": {"r²SCAN+rVV10": 1.0, "HSE06-D3(BJ)": 1.41}, "band_edges_from_the_vacuum_eV": {"r²SCAN+rVV10": {"highest_filled": -5.14, "lowest_empty": -4.15}, "HSE06-D3(BJ)": {"highest_filled": -5.35, "lowest_empty": -3.94}}, "dipole_e_Å": -0.07}, {"state": "the arriving gas", "is": "a molecule of AlC₃H₉", "lengths_Å": {"Al83–C84": 1.95}, "stiff_vibrations_per_cm": [1443, 1447, 3010, 3071, 3097], "bonded_neighbours_Å": {"Al83": "C92 1.95, C88 1.95, C84 1.95", "C84": "H86 1.09, H87 1.09, H85 1.10, Al83 1.95"}, "loewdin_charges_e": {"Al83": 1.21, "C84": -0.89, "mean of all atoms": 0.03}, "homo_lumo_gap_eV": {"r²SCAN+rVV10": 5.76, "HSE06-D3(BJ)": 6.41}}, {"state": "the path's start", "is": "a minimum", "energy_eV": -0.81, "lengths_Å": {"Al83–Si2": 2.68, "C84–Si5": 3.19, "Al83–C84": 2.01}, "stiff_vibrations_per_cm": [1419, 1447, 2935, 3020, 3051], "bonded_neighbours_Å": {"Si2": "Si5 2.29, Si4 2.36, Si14 2.39, Al83 2.68", "Si5": "Si2 2.29, Si17 2.32, Si3 2.33", "Al83": "C88 1.97, C92 1.98, C84 2.01, Si2 2.68", "C84": "H87 1.10, H85 1.10, H86 1.10, Al83 2.01"}, "loewdin_charges_e": {"Si2": -0.11, "Si5": 0.31, "Al83": 0.93, "C84": -0.83, "mean of all atoms": 0.04}, "gap_eV": {"r²SCAN+rVV10": 1.11, "HSE06-D3(BJ)": 1.54}, "dipole_e_Å": -0.43}, {"state": "the saddle", "is": "a saddle", "energy_eV": -0.8, "lengths_Å": {"Al83–Si2": 2.67, "C84–Si5": 2.97, "Al83–C84": 2.02}, "angles_deg": {"C84–Al83–Si2": 94, "Al83–C84–Si5": 86}, "imaginary_wavenumber_per_cm": 55, "stiff_vibrations_per_cm": [1427, 1442, 2954, 3008, 3030], "bonded_neighbours_Å": {"Si2": "Si5 2.29, Si4 2.36, Si14 2.38, Al83 2.67", "Si5": "Si2 2.29, Si17 2.32, Si3 2.33", "Al83": "C88 1.97, C92 1.98, C84 2.02, Si2 2.67", "C84": "H87 1.10, H86 1.10, H85 1.10, Al83 2.02"}, "loewdin_charges_e": {"Si2": -0.12, "Si5": 0.34, "Al83": 0.92, "C84": -0.85, "mean of all atoms": 0.04}, "gap_eV": {"r²SCAN+rVV10": 1.19, "HSE06-D3(BJ)": 1.63}, "dipole_e_Å": -0.39}, {"state": "the path's end", "is": "a minimum", "energy_eV": -2.67, "lengths_Å": {"Al83–Si2": 2.48, "C84–Si5": 1.89, "Al83–C84": 3.95}, "stiff_vibrations_per_cm": [1443, 1446, 3013, 3093, 3116], "bonded_neighbours_Å": {"Si2": "Si14 2.35, Si4 2.35, Si5 2.35, Al83 2.48", "Si5": "C84 1.89, Si3 2.35, Si2 2.35, Si17 2.37", "Al83": "C88 1.95, C92 1.96, Si2 2.48", "C84": "H86 1.09, H87 1.09, H85 1.09, Si5 1.89"}, "loewdin_charges_e": {"Si2": -0.16, "Si5": 0.36, "Al83": 0.91, "C84": -0.72, "mean of all atoms": 0.04}, "gap_eV": {"r²SCAN+rVV10": 2.03, "HSE06-D3(BJ)": 2.47}, "dipole_e_Å": 0.16}]}, "structures": {"about": "Positions in Å of the reacting groups and the atoms that hold them, with the vacuum along +z. The slab is periodic in its plane, so two bonded atoms may be printed a cell apart. The minima and saddles are r²SCAN+rVV10's.", "the path's start": "Si2 3.79 1.20 15.10; Si3 7.68 1.35 14.84; Si4 1.96 2.69 14.86; Si5 5.64 2.41 14.49; Si14 3.86 0.01 13.03; Si17 5.76 4.14 12.95; Al83 4.19 1.15 17.75; C84 5.08 2.94 17.59; H85 5.29 3.41 18.56; H86 6.06 2.83 17.10; H87 4.48 3.66 17.02; C88 5.34 -0.32 18.38; H89 5.54 -0.16 19.45; H90 4.86 -1.30 18.30; H91 6.31 -0.38 17.89; C92 2.32 1.13 18.38; H93 1.82 0.17 18.17; H94 2.31 1.25 19.47; H95 1.69 1.92 17.98", "the saddle": "Si2 3.78 1.20 15.07; Si3 7.69 1.34 14.83; Si4 1.97 2.69 14.85; Si5 5.64 2.41 14.51; Si14 3.85 0.00 13.02; Si17 5.76 4.14 12.97; Al83 4.48 1.42 17.64; C84 5.43 3.18 17.37; H85 5.54 3.62 18.37; H86 6.46 3.15 16.99; H87 4.87 3.93 16.80; C88 5.57 -0.07 18.32; H89 5.83 0.15 19.36; H90 5.02 -1.01 18.33; H91 6.52 -0.26 17.80; C92 2.68 1.56 18.43; H93 2.09 0.65 18.27; H94 2.79 1.67 19.52; H95 2.08 2.41 18.09", "the path's end": "Si2 3.83 1.29 14.95; Si3 7.68 1.35 14.85; Si4 1.94 2.69 14.86; Si5 5.74 2.66 14.94; Si14 3.84 0.00 12.99; Si17 5.76 4.06 13.03; Al83 3.66 0.30 17.21; C84 5.75 3.59 16.59; H85 5.89 2.86 17.39; H86 6.57 4.31 16.65; H87 4.82 4.12 16.75; C88 5.23 -0.29 18.22; H89 5.28 0.30 19.14; H90 5.11 -1.33 18.54; H91 6.18 -0.20 17.70; C92 2.00 0.51 18.22; H93 1.28 -0.28 18.00; H94 2.21 0.48 19.29; H95 1.49 1.46 18.00"}, "notes_on_the_results": {"doubts": ["One of the potential's lowest adsorbed complexes reacted as DFT relaxed it, by this step or another, so there may be a way with no barrier, or a deeper well before the saddle.", "At the saddle none of the step's own bonds is clearly forming or breaking: each is either well beyond a bond's length or little changed by the unstable mode, in which H87 moves most. So it's either a very loose saddle or that of another motion on the way, such as a group's turning. Values that rest on it are this path's, and a better path may lie lower."]}, "run_times": ["relaxations with the learned potential PET-MAD and D3(BJ) (82 atoms): 29 s on 8 vCPUs (AMD EPYC).", "search for the step's paths with the learned potential PET-MAD and D3(BJ) (95 atoms): 3,751 s on 16 vCPUs (AMD EPYC).", "r²SCAN+rVV10 relaxation in our DFT code, with the learned potential PET-MAD choosing the steps, 4 runs (82 to 95 atoms): 37 to 194 s each on 16 vCPUs (AMD EPYC, Intel Xeon).", "r²SCAN+rVV10 single point in our DFT code, with a search for lower electronic states, 7 runs (82 to 95 atoms): 70 to 106 s each on 16 vCPUs (AMD EPYC, Intel Xeon).", "r²SCAN+rVV10 relaxation of a molecule in our DFT code, with the learned potential PET-MAD choosing the steps (13 atoms): 23 s on 8 vCPUs (AMD EPYC).", "r²SCAN+rVV10 single point of a molecule in our DFT code, with a search for lower electronic states (13 atoms): 24 s on 8 vCPUs (AMD EPYC).", "r²SCAN+rVV10 search for saddles and their ends in our DFT code, with the learned potential PET-MAD choosing the steps (95 atoms): 742 s on 16 vCPUs (AMD EPYC).", "rev-vdW-DF2 single point of a molecule in our DFT code, with a search for lower electronic states (13 atoms): 16 s on 8 vCPUs (AMD EPYC).", "RPBE single point of a molecule in our DFT code, with a search for lower electronic states (13 atoms): 10 s on 8 vCPUs (AMD EPYC).", "HSE06-D3(BJ) single point of a molecule in our DFT code, with a search for lower electronic states (13 atoms): 24 s on 8 vCPUs (AMD EPYC).", "rev-vdW-DF2 single point in our DFT code, with a search for lower electronic states (82 atoms): 43 s on 16 vCPUs (AMD EPYC).", "RPBE single point in our DFT code, with a search for lower electronic states (82 atoms): 32 s on 16 vCPUs (AMD EPYC).", "HSE06-D3(BJ) single point in our DFT code, with a search for lower electronic states (82 atoms): 18 s on one H200.", "rev-vdW-DF2 single points on 3 structures in our DFT code, with a search for lower electronic states (95 atoms): 272 s on 16 vCPUs (AMD EPYC).", "RPBE single points on 3 structures in our DFT code, with a search for lower electronic states (95 atoms): 163 s on 16 vCPUs (AMD EPYC).", "HSE06-D3(BJ) single points on 3 structures in our DFT code, with a search for lower electronic states (95 atoms): 48 s on one H200.", "r²SCAN+rVV10 force constants by finite differences in our DFT code, 4 runs (82 to 95 atoms): 221 to 901 s each on 16 vCPUs (AMD EPYC).", "r²SCAN+rVV10 force constants by finite differences in our DFT code (13 atoms): 178 s on 8 vCPUs (AMD EPYC).", "single points of a molecule or a capped cluster in HSE06-D3(BJ), ωB97M-V, r²SCAN+rVV10, in a triple-zeta basis, in our DFT code, 5 runs (13 to 31 atoms): 10 to 60 s each on 8 vCPUs (AMD EPYC).", "CCSD(T) of a molecule or a capped cluster in a triple-zeta basis, with MP2 in a quadruple-zeta one, in our DFT code (18 atoms): 45 s on 16 vCPUs (AMD EPYC).", "CCSD(T) of a molecule or a capped cluster in a triple-zeta basis, with MP2 in a quadruple-zeta one, in our DFT code (13 atoms): 38 s on 8 vCPUs (AMD EPYC).", "CCSD(T) of a molecule or a capped cluster in a triple-zeta basis, with MP2 in a quadruple-zeta one, in our DFT code, 3 runs (31 atoms): 237 to 677 s each on 32 vCPUs (AMD EPYC, Intel Xeon)."]}